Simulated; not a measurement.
{"formula": "NdZnPO", "space_group": "R-3m", "property": "Seebeck coefficient against doping and temperature", "of": {"carriers": "electrons"}, "method": {"name": "Boltzmann equation at a constant relaxation time, on HSE06's bands without spin–orbit coupling, as our own script fitted them to its levels and r²SCAN's", "program": "Our DFT code and BoltzTraP2 26.3.1", "known_error": "In our only tests with gaps over 1 eV in r²SCAN, on three oxides and TiCoSb, whose gaps reach 2.2 eV, it fell short of all 14 measured coefficients, typically by a third. Those tests were with spin–orbit coupling."}, "notes": ["BoltzTraP2 interpolated the bands from 315 k-points that symmetry leaves distinct, and misses further points near the edges by about 1 meV.", "Each mass is that of one parabolic band with as many electrons and the same conductivity or Seebeck coefficient.", "The values without an axis are for grains of all orientations side by side.", "While one sign of carrier conducts, the coefficient depends on how the relaxation time changes with energy, and not on its length. The second set of values has scattering in proportion to the density of states, which in doped crystals missed measurements by more, nearly always falling short, and sometimes had the wrong sign.", "The highest power factor is sought among the dopings of 10¹⁷ to 10²¹ per cm³ that give the coefficient the carriers' own sign, and leave the Fermi level within 0.5 eV of the gap.", "Doping only moves the Fermi level in the static crystal's bands, which is crude at 10²¹ per cm³. Phonon drag and polarons are left out, and whether the crystal can be so doped or so heated isn't calculated.", "The remaining notes are on the crystal's structure and ground state.", "Nd is calculated as trivalent, with its 4f electrons held in the core, so their moment and levels are left out. Its PAW file is pslibrary's, regenerated with an added f projector that was set by agreement with VASP.", "The gap in r²SCAN is typically 20 to 30% too narrow, by our tests."], "caution": "Some of these results are doubtful; see the notes after them.", "values": {"net_doping_per_cm3": [1e+18, 1e+19, 1e+20, 1e+21], "seebeck_coefficient_microvolt_per_K": {"300 K": [-577, -382, -207, -64], "600 K": [-682, -484, -289, -110], "900 K": [-727, -528, -331, -141]}, "seebeck_coefficient_with_scattering_by_density_of_states_microvolt_per_K": {"300 K": [-463, -269, -114, -49], "600 K": [-603, -406, -222, -80], "900 K": [-669, -471, -278, -104]}, "seebeck_coefficient_by_axis_microvolt_per_K": {"a": {"300 K": [-578, -383, -207, -64], "600 K": [-682, -484, -290, -110], "900 K": [-726, -528, -331, -140]}, "c": {"300 K": [-576, -381, -204, -64], "600 K": [-680, -482, -288, -112], "900 K": [-727, -529, -332, -144]}}, "conductivity_over_relaxation_time_1e18_per_ohm_m_s": {"300 K": [0.058, 0.58, 5.4, 47], "600 K": [0.05, 0.5, 4.9, 44], "900 K": [0.045, 0.45, 4.4, 40]}, "conductivity_over_relaxation_time_by_axis_1e18_per_ohm_m_s": {"a": {"300 K": [0.072, 0.72, 6.7, 58], "600 K": [0.062, 0.62, 6.1, 55], "900 K": [0.056, 0.56, 5.5, 50]}, "c": {"300 K": [0.03, 0.3, 2.8, 23], "600 K": [0.025, 0.25, 2.5, 22], "900 K": [0.023, 0.23, 2.2, 20]}}, "fermi_level_above_the_conduction_band_bottom_eV": {"300 K": [-0.1, -0.04, 0.03, 0.16], "600 K": [-0.27, -0.15, -0.02, 0.15], "900 K": [-0.46, -0.28, -0.1, 0.13]}, "conductivity_mass_in_electron_masses": {"300 K": [0.48, 0.49, 0.52, 0.61], "600 K": [0.57, 0.57, 0.58, 0.64], "900 K": [0.63, 0.63, 0.64, 0.7]}, "seebeck_mass_in_electron_masses": {"300 K": [1.9, 2.0, 2.2, 2.2], "600 K": [2.2, 2.2, 2.2, 2.0], "900 K": [2.0, 2.0, 2.0, 1.9]}, "highest_power_factor_over_relaxation_time_1e10_W_per_m_K2_s": {"300 K": 27, "600 K": 60, "900 K": 84}, "doping_at_that_power_factor_per_cm3": {"300 K": 3e+20, "600 K": 5e+20, "900 K": 7e+20}, "seebeck_coefficient_at_that_power_factor_microvolt_per_K": {"300 K": -136, "600 K": -161, "900 K": -175}, "gap_of_these_bands_eV": 2.0}, "structure": {"cell": {"a": 3.979, "c": 31.129}, "sites": [["Nd", "6c", 0, 0, 0.1186], ["Zn", "6c", 0, 0, 0.3039], ["P", "6c", 0, 0, 0.3853], ["O", "6c", 0, 0, 0.1949]], "relaxed_in": "r²SCAN", "starting_structure": "a calculated one from the Materials Project"}, "ground_state": {"method": "r²SCAN", "program": "our DFT code", "energy_above_hull_meV_per_atom": 0, "magnetic_order_without_4f_moments": "none"}, "notes_on_the_results": {"notes": ["The bands are r²SCAN's, corrected by a fit to HSE06's own levels at 58 k-points. Near the edges the fit misses a point that is left out of it by about 2 meV, on average.", "The bands have a gap of 2.00 eV, against a gap of 1.49 eV in r²SCAN. The 4f electrons of Nd are held in the core. That leaves out their moments, which would scatter the carriers, and their levels, which may lie in the gap and trap them.", "Within 0.3 eV of their bottom, the conduction bands have minima at the zone-boundary point k = (0, 0.5, 1) (3 valleys), at a point near k = (0.31, 0.31, 0.01) (6 valleys, 0.05 eV higher) and at the zone-boundary point k = (0, 0, 1.5) (one valley, 0.06 eV higher). Here k is in the reciprocal axes of the conventional cell. Valleys with a barrier of under 15 meV between them count as one.", "These bands leave out spin–orbit coupling, which our DFT code can't give with the PAW files that we made to hold 4f in the core. It would change the coefficient wherever it splits or moves a band's edge. In VASP's r²SCAN, the bands have a gap of 1.46 eV with it, and a gap of 1.49 eV without.", "The remaining notes are on the crystal's structure and ground state.", "Learned potentials relaxed some other structures of this formula and put them higher, and DFT didn't calculate them, so one may still be lower."]}, "run_times": {"this_property": ["Our DFT code, r²SCAN single point with band energies, 8 runs (8 atoms, 100 k-points): from 7 s (bands at 10 k-points) to 18 s (bands at 103 k-points) on 4 vCPUs (AMD EPYC), summing to 86 s.", "Gaussian-process model of a hybrid's correction to the bands, 3 runs: 1 to 2 s each on 4 vCPUs (Intel Xeon), summing to 4 s.", "Our DFT code, HSE06 single point with band energies, 2 runs (8 atoms, 64 k-points, light settings): 2.8 min (bands at 20 k-points) and 3.5 min (bands at 28 k-points) on 16 vCPUs (AMD EPYC).", "BoltzTraP2, band interpolation and Boltzmann transport (8 atoms, 7 bands, 315 irreducible k-points): 17 s on 4 vCPUs (Intel Xeon).", "BoltzTraP2, band interpolation and search for valleys (8 atoms, 7 bands, 315 irreducible k-points): 15 s on 4 vCPUs (Intel Xeon).", "Together these used 1.8 vCPU-hours."]}}